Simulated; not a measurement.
{"formula": "C12H24N2O6S2V", "space_group": "P1", "property": "refractive index and optical absorption", "method": {"name": "r²SCAN+rVV10 by independent particles, moved to HSE06's gap, without excitons, local fields, phonons or spin–orbit coupling", "program": "dft", "known_error": "We have no test on magnets, and in our tests on 54 other crystals with direct gaps over 1.2 eV, it missed the refractive index measured below the gap by 3% on average."}, "notes": ["In a magnet one shift for all transitions is crude, and those within an ion's own shell, which colour many such crystals, are missing.", "The onsets share the error of HSE06's gap. In our tests on seven magnetic oxides of Ti or V, HSE06's gap was 0.9 to 2.2 eV wider than the measured one.", "Coordinates of k are in the reciprocal axes of the conventional cell.", "The remaining notes are on the crystal's structure and ground state.", "Without a U, the gap in r²SCAN+rVV10 of a compound with moments on an open d shell can be several times too narrow.", "r²SCAN+rVV10 can choose the wrong magnetic order, or give one to a crystal that really has none."], "caution": "The crystal's structure or ground state is in some doubt; see the notes after the results.", "values": {"refractive_index_at_long_wavelengths": 1.66, "electronic_permittivity": 2.76, "refractive_index_at_589_nm": 1.68, "refractive_index_at_589_nm_by_polarisation": {"at 56° from a": 1.62, "at 40° from b": 1.7, "at 37° from a": 1.73}, "birefringence_at_long_wavelengths": 0.107, "birefringence_at_589_nm": 0.114, "abbe_number": 52, "onset_of_direct_absorption_at_1_per_μm_eV": 4.97, "onset_above_band_gap_eV": 0.82, "onset_of_direct_absorption_at_10_per_μm_eV": 5.82, "direct_absorption_at_589_nm_per_μm": 0, "efficiency_of_an_ideal_solar_cell_0.5_μm_thick_by_direct_absorption_percent": 0.0}, "structure": {"cell": {"a": 6.563, "b": 7.524, "c": 8.861, "alpha": 77.9, "beta": 77.37, "gamma": 79.05}, "sites": [["N", "1a", 0.0049, -0.0081, -0.0032], ["N", "1a", -0.0009, 0.1191, 0.2735], ["H", "1a", 0.0563, 0.8269, 0.7195], ["H", "1a", 0.0304, 0.8334, 0.2965], ["H", "1a", 0.055, 0.0267, 0.8777], ["H", "1a", 0.1295, 0.482, 0.388], ["H", "1a", 0.2657, 0.9098, 0.3013], ["H", "1a", 0.2828, 0.8123, 0.0467], ["H", "1a", 0.2953, 0.0516, 0.0157], ["H", "1a", 0.2852, 0.1935, 0.2945], ["H", "1a", 0.2805, 0.4013, 0.7156], ["H", "1a", 0.4337, 0.3913, 0.5217], ["H", "1a", 0.5185, 0.246, 0.6891], ["H", "1a", 0.4463, 0.7677, 0.7489], ["H", "1a", 0.473, 0.437, 0.1668], ["H", "1a", 0.4913, 0.6907, 0.5667], ["H", "1a", 0.6022, 0.5497, 0.7277], ["H", "1a", 0.6458, 0.5203, 0.2175], ["H", "1a", 0.6422, 0.7546, 0.943], ["H", "1a", 0.6933, 0.9795, 0.8573], ["H", "1a", 0.8743, 0.4523, 0.3803], ["H", "1a", 0.8928, 0.1702, 0.5862], ["H", "1a", 0.9658, 0.6139, 0.7972], ["H", "1a", 0.8955, 0.0969, 0.3766], ["H", "1a", 0.9354, 0.3618, 0.6512], ["H", "1a", 0.9792, 0.7082, 0.0563], ["V", "1a", 0.7987, 0.2263, 0.0712], ["C", "1a", 0.0025, 0.2691, 0.5672], ["C", "1a", 0.0291, 0.3774, 0.4002], ["C", "1a", 0.1272, 0.2592, 0.2736], ["C", "1a", 0.1276, 0.9415, 0.2447], ["C", "1a", 0.1516, 0.3852, 0.1144], ["C", "1a", 0.1952, 0.9457, 0.0698], ["C", "1a", 0.3811, 0.3124, 0.6373], ["C", "1a", 0.5603, 0.6902, 0.6681], ["C", "1a", 0.7046, 0.8637, 0.1757], ["C", "1a", 0.7678, 0.8392, 0.8968], ["C", "1a", 0.8777, 0.8397, 0.0326], ["C", "1a", 0.9147, 0.7606, 0.7604], ["O", "1a", 0.0266, 0.3805, 0.0233], ["O", "1a", 0.2835, 0.493, 0.0799], ["O", "1a", 0.61, 0.4009, 0.2085], ["O", "1a", 0.6263, 0.7297, 0.2572], ["O", "1a", 0.6402, 0.0297, 0.1996], ["O", "1a", 0.7076, 0.2876, 0.9116], ["S", "1a", 0.2432, 0.1333, 0.6218], ["S", "1a", 0.7935, 0.7978, 0.5893]], "relaxed_in": "r²SCAN+rVV10", "starting_structure": "a measured one from the Crystallography Open Database"}, "ground_state": {"method": "r²SCAN+rVV10", "program": "dft", "energy_above_hull_meV_per_atom": 116, "magnetic_order": "ferromagnetic", "kind_of_order_is_decided_in_this_method": false}, "notes_on_the_results": {"notes": ["Every transition is moved up by 1.78 eV, which makes the least direct gap 4.16 eV, as in HSE06. That is also its band gap, to within 0.02 eV.", "The transition across r²SCAN+rVV10's least direct gap, at the zone-boundary point k = (0.5, 0.5, 0), is forbidden or nearly so: its Kane energy 2|p|²/m is under 0.01 eV. No transition at that point up to 3.0 eV higher has a mean Kane energy of 1 eV.", "Direct absorption that is under 1 per μm, but can still matter in a thick piece, begins at the least direct gap of 4.16 eV.", "Some polarisation reaches 1 per μm at 4.16 eV, and each has done so by 4.99 eV. But they don't all reach it at once until 5.82 eV.", "Up to 11 eV, the mean ε₂, smoothed by 0.1 eV, has peaks of 0.41 at 5.9 eV, 2.5 at 8.6 eV and 2.3 at 9.7 eV.", "The remaining notes are on the crystal's structure and ground state.", "Its volume ends 7% smaller than in the measured structure from which it began. The calculation leaves out thermal and zero-point expansion.", "The magnetic order is undecided, since the lowest states are too close to rank with confidence."]}, "run_times": {"this_property": ["HSE06 single point with band energies (47 atoms, 18 k-points, bands at 7 k-points, spin-polarised): 87 s on 16 vCPUs (AMD EPYC).", "r²SCAN+rVV10 single point with independent-particle optics (47 atoms, 100 k-points, 50-point k-mesh for the optics, 183 bands, k·p interpolation between the k-points, spin-polarised): 2.0 min on 16 vCPUs (AMD EPYC).", "r²SCAN+rVV10 single point with independent-particle optics (47 atoms, 100 k-points, 1 k-point for the optics, 65 empty bands, spin-polarised): 2.5 min on 16 vCPUs (Intel Xeon).", "Together these used 95 vCPU-minutes."]}}